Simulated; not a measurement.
{"formula": "CrTi3Se6", "space_group": "R-3", "property": "magnetic moments under pressure", "method": {"name": "r²SCAN, from cells of slightly less and more volume with the shape and atoms relaxed, at 0 K", "program": "dft", "known_error": "In our tests of r²SCAN on three strongly magnetic metals, the net moment's fall with pressure was within 12% of the measured one in two of them, but three times too small in YFe₂, and in 29 crystals whose d ln m/d ln V was 1 or more, another meta-GGA found no magnetic order in half, and typically differed by a factor of two in the rest."}, "notes": ["The remaining notes are on the crystal's structure and ground state.", "Without a U, r²SCAN can turn an insulating sulfide or selenide with moments into a metal, as r²SCAN did GaV₄S₈ in our tests, though most such metals had no gap in HSE06 either.", "r²SCAN can give a metal moments that are too large, or that the real one lacks, and can choose the wrong order."], "structure": {"cell": {"a": 6.21, "c": 18.468}, "sites": [["Cr", "3a", 0, 0, 0], ["Ti", "3b", 0, 0, 0.5], ["Ti", "6c", 0, 0, 0.1697], ["Se", "18f", 0.0024, 0.3344, 0.0836]], "relaxed_in": "r²SCAN", "starting_structure": "a calculated one from the Open Quantum Materials Database"}, "values": {"log_moment_slope_with_log_volume": 0.72, "hydrostatic_bulk_modulus_GPa": 51.8}, "ground_state": {"method": "r²SCAN", "program": "dft", "energy_above_hull_meV_per_atom": 0, "magnetic_order": "antiferromagnetic"}, "notes_on_the_results": {"notes": ["With 2% less and more volume (steps of 0.02 in ln V), and the shape and atoms relaxed, in the same magnetic order, the pressure changes by +1.09 and −0.98 GPa, which is a bulk modulus of 51.8 GPa. Each 1% of volume changes a by 0.25% and c by 0.50%.", "The integral of the spin density's size, which is 0.48 μB per atom, changes by −1.52% when squeezed and by +1.36% when stretched, so d ln m/d ln V is 0.72."]}, "run_times": {"this_property": ["r²SCAN relaxation in a fixed cell, 5 runs (20 atoms, 256 k-points, spin-polarised): from 51 s (1 step) to 1.9 min (4 steps) on 16 vCPUs (AMD EPYC), summing to 6.2 min."]}}